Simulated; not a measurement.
{"formula": "PtO2", "space_group": "Pnnm", "property": "band gap under pressure", "method": {"name": "r²SCAN, from cells of slightly less and more volume with the shape and atoms relaxed, at 0 K", "program": "dft", "known_error": "In our tests of r²SCAN on nine mostly stiff crystals without moments, the gap's dE/d ln V was on average 1.0 eV from the measured one and its dE/dP 7 meV per GPa, though a soft crystal's error per GPa can be many times that."}, "notes": ["The slopes leave out spin–orbit coupling, which can change them.", "The remaining notes are on the crystal's structure and ground state.", "The measured crystal that matches it was made under high pressure, and may be only metastable at normal pressure."], "caution": "The crystal's structure or ground state is in some doubt; see the notes after the results.", "structure": {"cell": {"a": 4.53, "b": 4.51, "c": 3.147}, "sites": [["Pt", "2a", 0, 0, 0], ["O", "4g", 0.2621, 0.3578, 0]], "relaxed_in": "r²SCAN", "starting_structure": "a measured one from the Crystallography Open Database"}, "values": {"gap_slope_with_pressure_meV_per_GPa": 16.7, "gap_slope_with_log_volume_eV": -3.9, "least_direct_gap_slope_with_log_volume_eV": -4.79, "hydrostatic_bulk_modulus_GPa": 234}, "measured": ["Measured on PtO2 (Pa-3): bulk modulus 314 GPa."], "ground_state": {"method": "r²SCAN", "program": "dft", "energy_above_hull_meV_per_atom": 0, "band_gap_eV": 0.83, "band_gap_with_spin_orbit_eV": 0.82, "magnetic_order": "none"}, "notes_on_the_results": {"notes": ["With 2% less and more volume (steps of 0.02 in ln V), and the shape and atoms relaxed, the pressure changes by +4.90 and −4.46 GPa, which is a bulk modulus of 234 GPa. Each 1% of volume changes a by 0.32%, b by 0.46% and c by 0.22%.", "The r²SCAN gap changes by +78 meV when squeezed and by −78 meV when stretched, so dE/d ln V is −3.90 eV and dE/dP is 16.7 meV per GPa.", "The least direct gap changes by +97 meV when squeezed and by −95 meV when stretched, so its dE/d ln V is −4.79 eV and its dE/dP is 20.5 meV per GPa.", "The remaining notes are on the crystal's structure and ground state.", "In our tests on compounds of Rh, Ir, Pd, Pt or Au with oxygen or a halogen, so narrow a gap in r²SCAN was typically 45 to 65% narrower than HSE06's, which may itself be too wide."]}, "run_times": {"this_property": ["r²SCAN relaxation in a fixed cell, 6 runs (6 atoms, 560 k-points): from 5 s (1 step) to 11 s (3 steps) on 4 vCPUs (AMD EPYC), summing to 51 s.", "r²SCAN single point with band energies, 3 runs (6 atoms, 350 k-points, bands at 90 k-points): 3 s each on 4 vCPUs (AMD EPYC), summing to 9 s.", "Together these used 4.0 vCPU-minutes."]}}